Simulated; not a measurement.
{"formula": "BaSrTi2O6", "space_group": "I4mm", "property": "band gap", "method": {"name": "HSE06, without phonons or spin–orbit coupling, but for the values that name the coupling", "program": "dft", "known_error": "In our tests on 25 oxides of early transition metals to which it gave 2 to 4 eV, HSE06 missed the measured gap, mostly an edge of absorption, by 0.4 eV on average, and was usually too wide."}, "values": {"band_gap_eV": 3.34, "gap_type": "direct", "valence_top_at": "Γ", "conduction_bottom_at": "Γ", "least_direct_gap_eV": 3.34, "band_gap_with_spin_orbit_eV": 3.34}, "measured": ["Measured on Ba0.5Sr0.5TiO3 (alloy, Pm-3m): optical gap 3.2 eV (film, spin-coated at 8000 rpm on Si, annealed at 850 C, Tauc plot from reflectance).", "Measured on Ba0.5Sr0.5TiO3 (alloy, Pm-3m): optical gap 3.05 eV (film, spin-coated at 5500 rpm on Si(100), annealed 850 C, reflectance Tauc plot).", "Measured on Ba0.5Sr0.5TiO3 (alloy, Pm-3m): optical gap 3.96 eV (film).", "Measured on BaSrTi2O6 (alloy, Pm-3m): smallest direct gap 3.96 eV (film, optical transmittance)."], "structure": {"cell": {"a": 5.574, "c": 8.021}, "sites": [["Ba", "2a", 0, 0, 0], ["Sr", "2a", 0, 0, 0.4944], ["Ti", "4b", 0, 0.5, 0.2428], ["O", "4b", 0, 0.5, 0.0125], ["O", "8c", 0.2489, 0.2489, 0.2593]], "relaxed_in": "r²SCAN", "starting_structure": "an ordered model of a disordered alloy, made by putting other elements into a structure from the Materials Project or the Crystallography Open Database and relaxing it with the learned potential PET-OMat"}, "ground_state": {"method": "r²SCAN", "program": "dft", "energy_above_hull_meV_per_atom": 10, "band_gap_eV": 2.26, "magnetic_order": "none"}, "notes_on_the_results": {"notes": ["Spin–orbit coupling doesn't change the gap in r²SCAN on this structure, and so is taken not to change HSE06's."]}, "run_times": {"this_property": ["HSE06 single point with band energies (10 atoms, 75 k-points, bands at 3 k-points): 19 s on 16 vCPUs (AMD EPYC).", "r²SCAN+SOC single point with band energies (10 atoms, 75 k-points, with a search for the band edges over many further k-points): 22 s on 16 vCPUs (AMD EPYC).", "Together these used 11 vCPU-minutes.", "Of these, the runs added for a study of the band edges with spin–orbit coupling (methods run: r²SCAN+SOC) used 5.9 vCPU-minutes.", "A calculation may also rest on runs that weren't added for it."]}}